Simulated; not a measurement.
{"formula": "Ba2BiTaO6", "space_group": "C2/m", "property": "surface energy and band edges", "of": {"face": "(2 0 -1)", "termination": "half a plane of Bi, with BaO2 at 1.19 Å beneath it as cut"}, "method": {"name": "r²SCAN on a slab", "program": "dft"}, "notes": ["The cut leaves half of one plane on each side, and a face that ends in a whole plane can have very different values.", "The slab is bare and stoichiometric. A learned potential (PET-OMat) chose its cut and starting positions, from which r²SCAN relaxed it, with its middle held.", "The values leave out spin–orbit coupling.", "The remaining notes are on the crystal's structure and ground state.", "With spin–orbit coupling a gap in r²SCAN is usually too narrow, so it needn't be nearer the real one than the gap without."], "caution": "Some of these results are doubtful; see the notes after them.", "structure": {"cell": {"a": 10.462, "b": 6.046, "c": 6.11, "beta": 125.29}, "sites": [["Ba", "4i", 0.2488, 0, 0.7442], ["Bi", "2a", 0, 0, 0], ["Ta", "2d", 0, 0.5, 0.5], ["O", "4i", 0.2712, 0, 0.2073], ["O", "8j", 0.0347, 0.2678, 0.3073]], "relaxed_in": "r²SCAN", "starting_structure": "a calculated one from the Materials Project", "slab": {"atoms": 100, "thickness_A": 24.8, "surface_cell": {"a": 6.08, "b": 10.49, "gamma": 90.3}}}, "values": {"surface_energy_J_per_m2": null, "ionisation_energy_eV": null, "electron_affinity_eV": null}, "ground_state": {"method": "r²SCAN", "program": "dft", "energy_above_hull_meV_per_atom": 10, "magnetic_order": "none"}, "notes_on_the_results": {"notes": ["More than 3.5 Å below the face, neighbouring atoms move 0.5 Å against each other as the slab relaxes, so it may no longer be a piece of this crystal. So its figures are unreliable, and none is given as a value.", "The cut breaks 12.6 Ba–O (2.83 Å) and 9.4 Bi–O (2.34 to 2.35 Å) bonds per nm², for the two new faces together.", "The remaining notes are on the crystal's structure and ground state.", "Without spin–orbit coupling, a wide gap in r²SCAN of an oxide of Bi is typically within about 10% of the measured edge of absorption."], "on_the_method": {"known_error": "None applies, since it gives no value."}}, "run_times": {"this_property": ["The learned potential PET-OMat, first guess at the structure, which DFT may not use (10 atoms): 11 s on 4 vCPUs (AMD EPYC).", "The learned potential PET-OMat, screening and relaxations of candidate slabs, 3 runs (at most 128 atoms): from 2.1 min (1 face) to 7.8 min (12 faces) on 16 vCPUs (AMD EPYC), summing to 13 min.", "r²SCAN relaxation in a fixed cell, 6 runs (6 k-points, cell with vacuum): from 27 s (40 atoms, 10 steps) to 99 s (100 atoms, 11 steps) on 16 vCPUs (AMD EPYC), summing to 6.0 min.", "r²SCAN single point, 7 runs (cell with vacuum): from 19 s (40 atoms, 12 k-points) to 88 s (100 atoms, 8 k-points) on 16 vCPUs (AMD EPYC), summing to 4.6 min.", "r²SCAN single point, 4 runs: from 16 s (10 atoms, 96 k-points) to 33 s (40 atoms, 4 k-points, cell with vacuum) on 4 vCPUs (AMD EPYC), summing to 84 s.", "r²SCAN single point with band energies, 3 runs (cell with vacuum): from 69 s (60 atoms, 12 k-points, bands at 20 k-points) to 2.3 min (100 atoms, 8 k-points, bands at 17 k-points) on 16 vCPUs (AMD EPYC), summing to 5.5 min.", "r²SCAN single point with band energies, 2 runs (10 atoms, bands at 1 k-point): 9 s (48 k-points) and 11 s (4×4×4 k-mesh) on 4 vCPUs (AMD EPYC).", "HSE06 single point with band energies (10 atoms, 4×4×4 k-mesh, bands at 1 k-point): 45 s on 16 vCPUs (AMD EPYC).", "HSE06 single point, 2 runs (4 k-points, cell with vacuum): 10 min (40 atoms) and 98 min (60 atoms) on 16 vCPUs (AMD EPYC).", "Together these used 37 vCPU-hours.", "These runs were for 3 cuts of its faces together."]}}